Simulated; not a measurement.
{"formula": "CaMg2Cu", "space_group": "Cmcm", "property": "optical response and colour of a metal", "method": {"name": "r²SCAN", "program": "dft", "known_error": "In our tests on 21 metals, its reflectance near 633 nm missed the measured one by 4 percentage points in the median, but by 19 to 28 in copper, TiN and AuAl₂, and in an earlier test by 38 in VN."}, "notes": ["The spectrum is that of independent particles, without local fields or spin–orbit coupling. The free electrons' damping isn't calculated, but taken as 0.1 eV. The transitions between bands are smeared by 0.1 eV, and their lifetimes, which would smooth peaks and dips, are left out.", "A reflectance is a flat surface's at normal incidence, and the colour is that of its mirror reflection in daylight. They and ε are means over polarisations. The film is free-standing and has that mean ε, and the sunlight is AM1.5G. The sphere is far smaller than the wavelength, and a value for a range is a mean over photon energy. The dip is the lowest clear local minimum from 390 to 750 nm, and its place is only rough.", "r²SCAN puts the filled d bands of Cu too high, so any transitions from them begin too low, in a true metal by some tenths of an eV.", "The lowest plasmon is taken as the first energy at which ε₁ rises through zero with an ε₂ under 2, or under 5 if that zero is sharp. The strongest peak of energy loss can lie far higher. Over 8 eV ε₁ often grazes zero, so the plasmon can be many eV wide, and another zero could have counted. Its energy hasn't been tested against measurement."], "values": {"unscreened_plasma_energy_of_free_electrons_eV": 4.96, "least_unscreened_plasma_energy_over_polarisations_eV": 4.07, "polarisation_of_plasmon_and_onset": "along a", "lowest_plasmon_eV": 10.57, "interband_onset_eV": null, "reflectance_percent": {"450 nm": 76, "550 nm": 69, "633 nm": 63, "650 nm": 65}, "permittivity_at_633_nm": {"ε1": -8.9, "ε2": 13}, "dip_in_reflectance": {"wavelength_nm": 620, "reflectance_percent": 63}, "interband_ε2": {"0.5 eV": 94, "0.75 eV": 46, "1 eV": 37, "1.25 eV": 19, "1.5 eV": 11, "2 eV": 13, "3 eV": 4.1, "5 eV": 3.1}, "plasmonic_quality_−ε1/ε2_at_633_nm": 0.7, "colour_CIELAB": {"L*": 86, "a*": -3, "b*": -6, "C*": 6}, "sunlight_absorbed_by_an_opaque_piece_percent": 24, "daylight_through_a_10_nm_film_percent": 28, "width_of_hyperbolic_range_eV": 0.0, "absorption_of_a_small_sphere_in_water_um2_per_um3": {"400 to 700 nm": 20, "700 to 1350 nm": 4.0}, "mean_interband_ε2_from_800_to_2500_nm": 36}, "structure": {"cell": {"a": 4.276, "b": 10.513, "c": 8.136}, "sites": [["Ca", "4c", 0, 0.0553, 0.25], ["Mg", "8f", 0, 0.3438, 0.0579], ["Cu", "4c", 0, 0.7683, 0.25]], "relaxed_in": "r²SCAN", "starting_structure": "a calculated one from the Open Quantum Materials Database"}, "ground_state": {"method": "r²SCAN", "program": "dft", "energy_above_hull_meV_per_atom": 11, "magnetic_order": "none"}, "notes_on_the_results": {"notes": ["The free electrons' plasma energy is 4.96 eV (5.4 along a, 4.1 along b and 5.3 along c). The plasmon is given for light polarised along a, where the crystal conducts best. With the transitions between bands, the lowest plasmon lies at 10.57 eV, where that polarisation's ε₁ rises through zero and ε₂, with the free electrons' part, is 0.38.", "Up to 8 eV, the mean ε₂ of the transitions between bands has local peaks of 15 at 2.2 eV and 3.2 at 5.0 eV. For light polarised along a, the ε₂ of the transitions between bands is already over 1 at 0.3 eV, the lowest energy that is looked at, so no onset is given. A clear window, in which it stays under 1 just above the plasmon, is looked for only where the plasmon lies under 5 eV.", "At 633 nm, by axis, ε is −12 + 12i along a, −10 + 15i along b and −4.3 + 11i along c. Depending on the polarisation, it reflects 70% along a, 66% along b and 54% along c, a contrast of 17 points by the unrounded values.", "Between 0.5 and 5 eV, a small sphere of it in water absorbs with its most prominent peak at 4.09 eV, where its cross-section for each volume is 164 μm² per μm³ and ε is −2.9 + 2.2i for the polarisation that absorbs most. The sphere's plasmon needs ε₁ near −3.5 and a small ε₂."]}, "run_times": {"this_property": ["r²SCAN single point with independent-particle optics (8 atoms, 320 k-points, 80-point k-mesh for the optics, 113 bands, k·p interpolation between the k-points): 81 s on 4 vCPUs (AMD EPYC)."]}}